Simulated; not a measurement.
{"formula": "NaMnAsO4", "space_group": "Pnma", "property": "dielectric response", "method": {"name": "r²SCAN+U (U = 1.7 eV on Mn) finite displacements for the vibrations and the Born charges, by forces and Berry phases, and HSE06 perturbation theory for the electronic permittivity, at 0 K, in its magnetic order", "program": "dft", "known_error": "In our tests of this method on magnetic insulators in which HSE06 gave a value, most of them with a U, the electronic permittivity was typically 5% from the measured one (12 crystals, whose mean errors reached 10%), and the static one typically 7% (15, many measured at room temperature, whose mean errors reached 21%)."}, "notes": ["Perturbation theory here doesn't take r²SCAN with spin, so the electronic permittivity is HSE06's, on the same structure.", "The indices and the reflectance, at normal incidence, hold well below the gap and above the vibrations, and the polarisability is by Clausius and Mossotti's relation. A single permittivity is a mean over directions, and the single index and the reflectance follow from the mean electronic permittivity. The principal indices are listed lowest first, and the birefringence is their spread.", "Tensors have x along a and y in the plane of a and b, and a Born tensor is that of the atom at its site's listed position, with a row for each direction of the field. An element's sites are numbered in the structure's order.", "The listed frequencies are harmonic, at Γ and transverse, with each degenerate set given once. Stability away from Γ wasn't calculated.", "The remaining notes are on the crystal's structure and ground state.", "In our tests on oxides of divalent Mn or Ni, the gap in r²SCAN with a U was mostly too narrow, by up to 1.8 eV.", "r²SCAN+U can choose the wrong magnetic order, or give one to a crystal that really has none."], "structure": {"cell": {"a": 10.846, "b": 6.384, "c": 5.165}, "sites": [["Na", "4a", 0, 0, 0], ["Mn", "4c", 0.2189, 0.25, 0.4929], ["As", "4c", 0.3963, 0.25, 0.9417], ["O", "4c", 0.0429, 0.25, 0.6718], ["O", "4c", 0.3902, 0.25, 0.2662], ["O", "8d", 0.1763, 0.5439, 0.2963]], "relaxed_in": "r²SCAN+U (U = 1.7 eV on Mn)", "starting_structure": "a measured one from the Crystallography Open Database"}, "values": {"static_permittivity": 7.39, "electronic_permittivity": 2.93, "ionic_permittivity": 4.46, "refractive_index": 1.71, "principal_refractive_indices": [1.706, 1.706, 1.72], "birefringence": 0.015, "reflectance_below_the_gap": 0.069, "electronic_polarisability_Å3_per_formula_unit": 8.35, "static_permittivity_tensor": [[7.61, 0, 0], [0, 7.79, 0], [0, 0, 6.77]], "electronic_permittivity_tensor": [[2.96, 0, 0], [0, 2.91, 0], [0, 0, 2.91]], "born_charges_e": [{"site": "Na", "mean": 1.07, "tensor": [[0.99, -0.18, 0.03], [-0.12, 0.98, -0.08], [-0.02, 0.02, 1.22]]}, {"site": "Mn", "mean": 2.44, "tensor": [[2.6, 0, 0], [0, 2.56, 0], [-0.08, 0, 2.17]]}, {"site": "As", "mean": 3.25, "tensor": [[3.32, 0, -0.15], [0, 3.23, 0], [0.19, 0, 3.19]]}, {"site": "O1", "mean": -1.69, "tensor": [[-2.52, 0, -0.16], [0, -1.25, 0], [-0.02, 0, -1.28]]}, {"site": "O2", "mean": -1.62, "tensor": [[-1.42, 0, 0.28], [0, -1.18, 0], [0.29, 0, -2.27]]}, {"site": "O3", "mean": -1.73, "tensor": [[-1.49, 0.27, 0.3], [0.37, -2.17, 0.01], [0.32, 0.02, -1.52]]}], "infrared_active_frequencies_cm-1": [103, 104, 146, 157, 160, 161, 165, 167, 185, 197, 201, 242, 248, 249, 261, 275, 282, 288, 299, 302, 347, 369, 388, 404, 423, 428, 444, 469, 754, 795, 801, 809, 828, 843, 874], "permittivity_that_each_adds": [0.01, 0.0, 0.0, 0.15, 0.15, 0.25, 0.09, 0.58, 0.09, 0.09, 0.07, 0.26, 0.42, 0.31, 0.22, 0.09, 0.11, 0.07, 0.0, 0.02, 0.13, 0.29, 0.27, 0.05, 0.03, 0.01, 0.2, 0.04, 0.18, 0.09, 0.01, 0.08, 0.12, 0.0, 0.0], "other_optical_frequencies_cm-1": [62, 89, 92, 95, 96, 129, 129, 132, 137, 146, 150, 188, 189, 189, 194, 200, 216, 219, 232, 252, 260, 260, 270, 271, 282, 324, 339, 348, 365, 368, 372, 419, 420, 425, 452, 455, 484, 756, 774, 778, 785, 793, 806, 810, 830, 843], "highest_polar_longitudinal_frequency_cm-1": 894}, "ground_state": {"method": "r²SCAN+U", "program": "dft", "energy_above_hull_meV_per_atom": 0, "magnetic_order": "antiferromagnetic"}, "notes_on_the_results": {"notes": ["Of the 4.46 that the ions add to the mean permittivity, 0.58 comes from the vibration at 167 cm⁻¹ (kinetic energy 55% Mn, 20% Na and 19% O) and 0.42 from that at 248 cm⁻¹ (64% Na and 25% O). The lowest vibration that adds 0.1 or more is at 157 cm⁻¹ (53% Na and 33% Mn), and adds 0.15. The polar vibrations' mean frequency, weighted by what each adds and taken over inverse squares, is 232 cm⁻¹.", "The lowest optical vibration's kinetic energy is 31% Na, 28% As, 21% Mn and 21% O, and the highest one's 80% O and 20% As.", "The structure's symmetry forbids piezoelectricity.", "For comparison, the crystal was relaxed again and calculated wholly in PBEsol, with a U of 3.9 eV on Mn. Its volume there is 0.5% larger. Its gap on the k-mesh is then 2.29 eV. That gives a mean electronic permittivity of 3.27 and a static one of 8.04, with the lowest vibration at 58 cm⁻¹. That relaxation, and any run in PBEsol with phonons or Berry phases, count in this record's times, but not in its values."]}, "run_times": {"this_property": ["r²SCAN+U finite-difference Γ-point phonons with their ground state (28 atoms, 48 k-points, spin-polarised): 9.6 min on 16 vCPUs (AMD EPYC).", "r²SCAN+U single point with Berry-phase polarisation, 26 runs (28 atoms, 90 k-points, spin-polarised): 13 to 87 s each on 16 vCPUs, summing to 17 min.", "HSE06 single point (28 atoms, 18 k-points, spin-polarised): 65 s on 16 vCPUs (AMD EPYC).", "HSE06 DFPT permittivity and Born charges with their ground state (28 atoms, 18 k-points, further k-points of its own for the field's response, spin-polarised): 23 min on 32 vCPUs (Intel Xeon).", "PBEsol+U single point (28 atoms, 36 k-points, spin-polarised): 75 s on 4 vCPUs (Intel Xeon).", "PBEsol+U single point (28 atoms, 108 k-points, spin-polarised): 20 s on 16 vCPUs (AMD EPYC).", "PBEsol+U relaxation (28 atoms, 36 k-points, spin-polarised, 6 steps): 16 s on 16 vCPUs (AMD EPYC).", "PBEsol+U single point with band energies, 2 runs (28 atoms, 108 k-points, spin-polarised): 14 s (bands at 8 k-points) and 54 s (bands at 55 k-points) on 16 vCPUs.", "PBEsol+U DFPT Γ-point phonons, permittivity and Born charges with their ground state (28 atoms, 48 k-points, further k-points of its own for the field's response, spin-polarised): 3.6 min on 16 vCPUs (AMD EPYC).", "Together these used 21 vCPU-hours."]}}